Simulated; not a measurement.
{"material": "amorphous SiO₂/largely crystalline HfO₂ with an oxide layer of 75% Ac and 25% Y", "family": "dipole layers between amorphous silica and largely crystalline hafnia", "design": {"dopant": "Y", "codopant": "Ac", "share": 75}, "added_cations_1e14_per_cm2": {"Ac": 5.44, "Y": 1.81}, "method": "Learned potentials made this structure. NEP89 quenched the two films, and PET-MAD relaxed them, and then, with every mass set to 25 u, melted the middle of the stack at 5000 K, held it at 3200 K for 4.5 ps, cooled it to 1400 K in 9 ps and then to 100 K, and relaxed it. r²SCAN at 500 eV (PAW, Γ point, dipole correction) then relaxed it for up to 12 steps, towards 0.12 eV/Å. Atoms tagged 0 stayed where the potentials put them, and those tagged 2 moved as one body. The undoped stacks' and crystalline oxides' values were calculated beforehand in the DFT code, with the same PAW files. A threshold shift is the vacuum step of a blank, which is the same stack with a layer of HfO₂, less this stack's.", "check_against_measurements": "This method missed its check: for six elements, differences between mean shifts were 0.32 V off, where 0.25 was allowed and predicting no change gives 0.44. That supports a large change's direction, and not its size. The other quantities are unchecked. No measured shift was compared for Ac. Measured with Y alone, in other stacks: −0.14 V for 0.1 nm of its oxide, and −0.22 V for 0.7 nm (Zheng et al., IEEE Transactions on Electron Devices, 2022).", "limits": "There is no silicon channel, gate metal or fixed charge, and the layer was put at the interface by hand. The potentials have no explicit long-range electrostatics. PET-MAD's energies favour large dipoles more than r²SCAN's do, so it probably exaggerates differences between layers. The slab's free faces can set its gap. The melt's height is fixed by an assumed volume for each oxide, which the added thickness mostly repeats.", "note": "This is one small glass. Its step scatters from glass to glass by 0.6 to 1.2 V, depending on the layer, so only the mean of many is a prediction. A state's shares are as the DFT code divides it among the atoms, and another division would give other shares.", "zero_of_the_shifts": "The blank only adds HfO₂ to HfO₂, which should shift nothing, yet its vacuum step lies 0.26 ± 0.05 V from that of the stack with no layer, for an unknown cause. So the zero of these shifts is unsure by about that much, and those from the blank were mostly more negative than the measured ones.", "threshold_shift_of_all_cells_V": {"mean": -0.555, "standard_error": 0.07, "cells": 128, "mean_from_the_stack_with_no_layer": -0.291}, "r2SCAN": {"vacuum_step_hafnia_less_silica_eV": 1.783, "slab_gap_eV": 1.576, "highest_filled_state_shares": {"O": 0.94, "Si": 0.0, "Hf": 0.01, "Ac": 0.02, "Y": 0.02}, "lowest_empty_state_shares": {"O": 0.59, "Si": 0.41, "Hf": 0.0, "Ac": 0.0, "Y": 0.0}, "threshold_shift_V": -2.954, "largest_force_left_eV_per_angstrom": 0.415, "dopants": {"Ac": {"effective_coordination_number": 5.19, "oxygen_bond_angstrom": 2.476, "share_of_its_oxygens_on_Si": 0.17, "share_of_its_oxygens_on_Hf": 0.78}, "Y": {"effective_coordination_number": 4.44, "oxygen_bond_angstrom": 2.188, "share_of_its_oxygens_on_Si": 0.22, "share_of_its_oxygens_on_Hf": 0.67}}, "Si_O_Si_bridges": 44, "oxygens_on_one_Si": 7, "O_O_bonds": 0}, "structure_from_the_learned_potentials": {"cell_angstrom": [10.5, 10.5, 30.0], "elements": "O O O O O Si Si O O O O O O O Si O O Si O O O Si Si Si Si O O Si O O O Si O Si O O O O O O O Si O O O Si O Si O O Si Si O O Si O Si O O Si Si O O O Si O Si O O Si O Si Hf Hf Hf Hf Hf O O O O Hf O O Hf O Hf Hf Hf O O O O Hf O Hf O O O O O O O O O O O O O O O Hf Hf O Hf O Hf O O O Hf O Hf O O O O Hf O Hf O Hf Hf Hf O O O O O O O O O Hf Ac O O O O Ac Ac Y Y Ac O O O O O O O Ac Ac O", "tags": "11101111001111100001111010001011000001101101100001000001001011000110000121212121212221212211122211122221221121121221221211112211111121221221221111111111111111111111", "positions_angstrom": [[3.46, 8.416, 13.385], [2.364, 8.142, 10.87], [2.335, 4.488, 10.077], [6.349, 4.383, 5.894], [6.996, 8.936, 9.485], [3.206, 7.438, 12.165], [1.753, 4.702, 12.938], [4.617, 7.122, 11.421], [3.03, 7.819, 6.246], [0.044, 4.913, 8.624], [10.276, 0.235, 10.124], [8.256, 3.936, 12.088], [8.393, 9.895, 11.749], [6.073, 5.048, 11.648], [3.616, 8.528, 15.087], [4.617, 9.996, 6.414], [5.6, 1.878, 5.9], [1.66, 4.864, 8.68], [2.139, 3.711, 7.648], [2.234, 6.203, 12.534], [7.337, 7.434, 11.561], [6.673, 3.509, 11.751], [2.415, 8.428, 9.342], [7.954, 4.515, 6.158], [6.043, 6.497, 11.002], [3.749, 8.804, 8.595], [10.024, 2.492, 7.58], [2.183, 3.877, 6.027], [6.558, 2.839, 10.226], [4.959, 3.397, 7.973], [2.179, 9.105, 15.587], [9.649, 3.253, 11.609], [3.728, 3.622, 5.597], [8.817, 10.15, 6.294], [9.662, 0.844, 5.562], [1.021, 2.878, 5.432], [1.15, 9.013, 8.592], [6.091, 2.737, 12.978], [6.265, 6.465, 9.398], [2.187, 6.271, 8.085], [0.304, 4.256, 12.22], [2.761, 3.066, 10.832], [5.723, 0.973, 8.372], [9.462, 8.334, 9.957], [1.667, 1.954, 11.034], [6.803, 7.678, 8.445], [1.872, 5.429, 5.619], [10.202, 9.527, 9.076], [5.679, 7.827, 7.276], [4.243, 7.19, 15.665], [5.149, 3.364, 6.345], [10.038, 2.383, 5.952], [9.385, 9.998, 7.795], [8.171, 4.303, 7.773], [5.798, 0.552, 6.79], [4.071, 2.396, 10.163], [9.48, 3.697, 8.521], [8.848, 3.365, 5.412], [9.686, 1.752, 12.252], [4.233, 8.568, 7.081], [8.045, 8.682, 10.724], [9.44, 3.138, 10.018], [7.244, 10.468, 6.411], [8.555, 5.945, 5.641], [9.135, 7.288, 6.361], [2.917, 3.672, 12.391], [5.37, 2.384, 9.188], [8.223, 7.359, 7.72], [0.26, 7.228, 6.538], [1.817, 6.752, 6.574], [8.934, 8.699, 5.559], [9.877, 0.197, 11.715], [0.967, 1.348, 24.152], [2.555, 6.478, 19.026], [3.562, 3.098, 23.067], [10.106, 8.499, 20.374], [8.81, 6.598, 23.044], [4.056, 2.988, 20.719], [2.445, 4.846, 22.772], [6.191, 7.031, 19.485], [7.69, 4.849, 22.759], [2.87, 2.956, 18.754], [4.933, 3.102, 24.541], [7.375, 10.092, 24.577], [6.227, 1.346, 24.163], [3.59, 1.425, 14.232], [3.563, 6.6, 23.064], [3.045, 0.747, 16.006], [8.808, 10.098, 23.043], [2.119, 3.095, 24.588], [6.314, 4.503, 17.575], [9.159, 6.674, 20.914], [1.189, 5.414, 19.916], [6.227, 4.848, 24.161], [10.177, 3.097, 24.519], [0.971, 4.845, 24.154], [1.57, 4.5, 14.506], [6.711, 9.424, 17.203], [9.14, 8.605, 18.647], [4.972, 1.354, 22.582], [4.972, 8.348, 22.58], [7.376, 6.598, 24.575], [2.118, 6.598, 24.581], [3.701, 2.426, 16.841], [7.691, 8.347, 22.756], [10.219, 1.351, 22.562], [6.582, 2.18, 19.348], [9.119, 3.075, 20.998], [10.22, 8.352, 22.564], [6.894, 2.077, 16.26], [3.751, 1.026, 18.933], [6.229, 8.345, 24.159], [10.477, 1.59, 16.867], [7.375, 3.099, 24.577], [0.971, 8.349, 24.152], [3.747, 6.671, 20.878], [3.56, 10.101, 23.064], [4.931, 10.101, 24.536], [7.931, 8.115, 15.009], [2.116, 10.098, 24.585], [2.438, 9.924, 19.298], [9.877, 6.185, 15.678], [5.096, 1.212, 20.422], [3.739, 8.37, 18.815], [10.178, 6.599, 24.518], [4.931, 6.599, 24.54], [1.27, 3.266, 17.518], [5.02, 8.294, 20.424], [1.215, 8.15, 19.127], [0.631, 4.755, 16.294], [6.63, 5.434, 14.96], [9.899, 4.881, 20.385], [8.808, 3.098, 23.044], [10.276, 1.43, 20.478], [2.444, 1.35, 22.769], [10.22, 4.846, 22.566], [1.598, 6.209, 17.216], [2.446, 8.351, 22.771], [4.97, 4.852, 22.581], [9.291, 1.561, 18.633], [10.175, 10.104, 24.518], [7.691, 1.347, 22.766], [8.946, 10.157, 20.867], [7.741, 3.17, 17.784], [5.242, 3.501, 15.229], [1.351, 2.435, 20.006], [4.551, 9.827, 15.471], [9.32, 0.074, 16.264], [9.458, 3.334, 16.398], [7.106, 10.366, 15.162], [5.772, 4.763, 20.125], [1.768, 1.298, 13.179], [7.766, 10.323, 18.799], [8.385, 6.168, 13.892], [3.714, 4.82, 18.682], [6.179, 9.976, 20.242], [1.516, 0.307, 17.669], [3.713, 10.041, 20.968], [1.197, 1.393, 15.26], [0.925, 10.19, 20.554], [0.484, 10.07, 12.644], [6.299, 7.039, 16.913], [0.011, 8.394, 16.608], [8.704, 4.651, 18.841]]}, "structure_after_r2SCAN": {"cell_angstrom": [10.5, 10.5, 30.0], "elements": "O O O O O Si Si O O O O O O O Si O O Si O O O Si Si Si Si O O Si O O O Si O Si O O O O O O O Si O O O Si O Si O O Si Si O O Si O Si O O Si Si O O O Si O Si O O Si O Si Hf Hf Hf Hf Hf O O O O Hf O O Hf O Hf Hf Hf O O O O Hf O Hf O O O O O O O O O O O O O O O Hf Hf O Hf O Hf O O O Hf O Hf O O O O Hf O Hf O Hf Hf Hf O O O O O O O O O Hf Ac O O O O Ac Ac Y Y Ac O O O O O O O Ac Ac O", "tags": "11101111001111100001111010001011000001101101100001000001001011000110000121212121212221212211122211122221221121121221221211112211111121221221221111111111111111111111", "positions_angstrom": [[3.532, 8.24, 13.238], [2.319, 7.919, 10.797], [2.378, 4.513, 10.051], [6.349, 4.383, 5.894], [7.001, 8.944, 9.453], [3.182, 7.219, 12.097], [1.65, 4.558, 12.997], [4.552, 6.902, 11.268], [3.03, 7.819, 6.246], [0.044, 4.913, 8.624], [10.212, 0.272, 10.052], [8.227, 3.713, 12.111], [8.407, 9.876, 11.719], [6.183, 4.982, 11.573], [3.67, 8.199, 14.947], [4.617, 9.996, 6.414], [5.6, 1.878, 5.9], [1.66, 4.864, 8.68], [2.139, 3.711, 7.648], [2.191, 6.04, 12.555], [7.286, 7.422, 11.491], [6.649, 3.406, 11.731], [2.405, 8.376, 9.325], [7.954, 4.515, 6.158], [6.047, 6.42, 10.944], [3.749, 8.804, 8.595], [10.024, 2.492, 7.58], [2.183, 3.877, 6.027], [6.576, 2.797, 10.171], [4.959, 3.397, 7.973], [2.232, 8.747, 15.446], [9.648, 3.156, 11.59], [3.728, 3.622, 5.597], [8.817, 10.15, 6.294], [9.662, 0.844, 5.562], [1.021, 2.878, 5.432], [1.15, 9.013, 8.592], [5.928, 2.612, 12.853], [6.293, 6.428, 9.337], [2.187, 6.271, 8.085], [0.255, 4.232, 12.108], [2.717, 3.055, 10.794], [5.723, 0.973, 8.372], [9.46, 8.321, 9.934], [1.607, 1.955, 10.837], [6.803, 7.678, 8.445], [1.872, 5.429, 5.619], [10.202, 9.527, 9.076], [5.679, 7.827, 7.276], [4.259, 6.812, 15.431], [5.149, 3.364, 6.345], [10.038, 2.383, 5.952], [9.385, 9.998, 7.795], [8.171, 4.303, 7.773], [5.798, 0.552, 6.79], [4.059, 2.406, 10.149], [9.48, 3.697, 8.521], [8.848, 3.365, 5.412], [9.764, 1.669, 12.231], [4.233, 8.568, 7.081], [8.037, 8.667, 10.711], [9.404, 3.113, 9.991], [7.244, 10.468, 6.411], [8.555, 5.945, 5.641], [9.135, 7.288, 6.361], [2.824, 3.546, 12.383], [5.357, 2.376, 9.197], [8.223, 7.359, 7.72], [0.26, 7.228, 6.538], [1.817, 6.752, 6.574], [8.934, 8.699, 5.559], [9.918, 0.14, 11.662], [1.027, 1.038, 23.918], [2.631, 6.183, 18.799], [3.621, 2.788, 22.833], [10.135, 8.186, 20.157], [8.87, 6.288, 22.81], [4.057, 2.691, 20.519], [2.505, 4.536, 22.538], [6.299, 6.793, 19.301], [7.75, 4.539, 22.525], [2.87, 2.667, 18.55], [4.992, 2.792, 24.307], [7.434, 9.782, 24.343], [6.286, 1.036, 23.929], [3.674, 1.132, 14.066], [3.622, 6.29, 22.83], [3.091, 0.395, 15.829], [8.868, 9.788, 22.809], [2.179, 2.785, 24.354], [6.611, 4.334, 17.547], [9.281, 6.302, 20.634], [1.425, 5.155, 19.91], [6.287, 4.538, 23.927], [10.236, 2.787, 24.285], [1.031, 4.535, 23.92], [1.351, 4.264, 14.506], [6.696, 9.244, 17.046], [9.148, 8.299, 18.46], [5.032, 1.044, 22.348], [5.032, 8.038, 22.346], [7.435, 6.288, 24.341], [2.177, 6.288, 24.347], [3.725, 2.066, 16.68], [7.751, 8.037, 22.522], [10.279, 1.041, 22.328], [6.603, 1.888, 19.152], [9.111, 2.825, 20.719], [10.279, 8.042, 22.33], [6.868, 1.896, 16.144], [3.721, 0.745, 18.768], [6.288, 8.035, 23.925], [10.525, 1.218, 16.621], [7.435, 2.789, 24.343], [1.031, 8.039, 23.918], [3.875, 6.349, 20.648], [3.62, 9.791, 22.83], [4.991, 9.791, 24.302], [7.808, 7.92, 14.763], [2.176, 9.788, 24.351], [2.483, 9.593, 19.088], [9.709, 5.931, 15.629], [5.126, 0.929, 20.198], [3.8, 8.049, 18.579], [10.238, 6.289, 24.284], [4.991, 6.289, 24.306], [1.311, 2.87, 17.252], [5.082, 8.008, 20.2], [1.27, 7.831, 18.985], [0.294, 4.454, 16.455], [6.657, 5.177, 14.78], [10.126, 4.538, 20.127], [8.868, 2.789, 22.81], [10.293, 1.158, 20.253], [2.503, 1.04, 22.535], [10.279, 4.536, 22.332], [1.509, 5.898, 17.138], [2.506, 8.041, 22.537], [5.029, 4.542, 22.347], [9.33, 1.252, 18.407], [10.235, 9.794, 24.284], [7.75, 1.037, 22.532], [8.987, 9.856, 20.663], [7.856, 2.842, 17.58], [5.179, 3.37, 15.192], [1.26, 2.338, 19.811], [4.598, 9.488, 15.341], [9.333, -0.258, 16.069], [9.428, 2.846, 16.076], [7.103, 10.181, 14.992], [5.751, 4.503, 19.937], [1.887, 1.18, 13.045], [7.8, 10.036, 18.625], [8.402, 5.978, 13.718], [3.748, 4.498, 18.376], [6.21, 9.709, 20.058], [1.564, -0.036, 17.451], [3.738, 9.716, 20.743], [1.261, 1.002, 15.033], [0.944, 9.943, 20.278], [0.592, 9.942, 12.426], [6.398, 6.853, 16.726], [0.075, 8.063, 16.49], [9.454, 4.303, 18.251]]}, "run_times": ["melt and quench of 2 cells with the learned potential PET-MAD, 64 runs (164 atoms): 2,298 to 8,428 s each on 4 vCPUs (AMD EPYC, Intel Xeon).", "r²SCAN relaxation, 128 runs (164 atoms): 363 to 3,059 s each on 16 vCPUs (AMD EPYC, Intel Xeon).", "HSE06 single point, 4 runs (164 atoms): 1,008 to 1,417 s each on 16 vCPUs (AMD EPYC, Intel Xeon)."]}